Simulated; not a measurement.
{"formula": "Sr3YRhO6", "space_group": "R-3c", "property": "elastic stiffness", "method": {"name": "r²SCAN, from the stresses under strains of about 1% with the atoms relaxed, at 0 K", "program": "dft", "known_error": "In our tests of r²SCAN on semiconductors and insulators without moments, the bulk modulus was typically 6% from the measured one (167 crystals), and the shear modulus 4%, mostly too high (57)."}, "notes": ["The constants are the independent ones, in Voigt's notation, with x along a and y in the plane of a and b.", "The first three moduli are a polycrystal's, as Hill's means of Reuss's and Voigt's bounds, and they give the sound speeds and the Debye temperature. The hydrostatic bulk modulus is a single crystal's, in the limit of zero pressure. The minimum conductivity is Cahill's estimate of what vibrations alone would carry in the same solid fully disordered, at high temperature, and isn't the crystal's.", "An elastically stable crystal can still have unstable vibrations.", "The remaining notes are on the crystal's structure and ground state.", "In our tests on compounds of Rh, Ir, Pd, Pt or Au with oxygen or a halogen, the gap in r²SCAN was typically 30 to 50% narrower than HSE06's, which may itself be too wide."], "values": {"bulk_modulus_GPa": 118, "shear_modulus_GPa": 65.4, "young_modulus_GPa": 166, "poisson_ratio": 0.27, "elastically_stable": true, "elastic_constants_GPa": {"C11": 187, "C12": 76.3, "C13": 69.8, "C33": 268, "C44": 69.3, "C14": 10.9}, "density_g_per_cm3": 5.85, "hydrostatic_bulk_modulus_GPa": 117, "bulk_modulus_bounds_GPa": [117, 119], "shear_modulus_bounds_GPa": [63.5, 67.3], "universal_anisotropy_index": 0.32, "bulk_over_shear_modulus": 1.81, "young_moduli_along_x_y_z_GPa": [146, 146, 232], "linear_compressibilities_along_x_y_z_per_TPa": [3.26, 3.26, 2.03], "longitudinal_sound_speed_km_per_s": 5.93, "transverse_sound_speed_km_per_s": 3.34, "mean_sound_speed_km_per_s": 3.72, "debye_temperature_K": 457, "minimum_lattice_thermal_conductivity_W_per_m_K": 1.2}, "structure": {"cell": {"a": 9.775, "c": 11.335}, "sites": [["Sr", "18e", 0.3696, 0, 0.25], ["Y", "6a", 0, 0, 0.25], ["Rh", "6b", 0, 0, 0], ["O", "36f", 0.0226, 0.179, 0.3877]], "relaxed_in": "r²SCAN", "starting_structure": "a calculated one from the Materials Project"}, "ground_state": {"method": "r²SCAN", "program": "dft", "energy_above_hull_meV_per_atom": 0, "magnetic_order": "none"}, "run_times": {"this_property": ["r²SCAN relaxation in a fixed cell for the elastic constants, 4 runs (22 atoms, 54 k-points, 4 steps): 13 to 14 s each on 16 vCPUs (AMD EPYC), summing to 53 s."]}}